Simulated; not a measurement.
{"formula": "Fe2P", "space_group": "P-62m", "property": "optical response and colour of a metal", "method": {"name": "r²SCAN", "program": "dft", "known_error": "In our tests on 21 metals, its reflectance near 633 nm missed the measured one by 4 percentage points in the median, but by 19 to 28 in copper, TiN and AuAl₂, and in an earlier test by 38 in VN."}, "notes": ["The spectrum is that of independent particles, without local fields or spin–orbit coupling. The free electrons' damping isn't calculated, but taken as 0.1 eV. The transitions between bands are smeared by 0.1 eV, and their lifetimes, which would smooth peaks and dips, are left out.", "A reflectance is a flat surface's at normal incidence, and the colour is that of its mirror reflection in daylight. They and ε are means over polarisations. The film is free-standing and has that mean ε, and the sunlight is AM1.5G. The sphere is far smaller than the wavelength, and a value for a range is a mean over photon energy.", "These are the figures of the magnetic order that is given, and can change much with that order. The plasma energy and colour can be far off if the moments are false.", "The lowest plasmon is taken as the first energy at which ε₁ rises through zero with an ε₂ under 2, or under 5 if that zero is sharp. The strongest peak of energy loss can lie far higher. Over 8 eV ε₁ often grazes zero, so the plasmon can be many eV wide, and another zero could have counted. Its energy hasn't been tested against measurement.", "The remaining notes are on the crystal's structure and ground state.", "A real form can lie above another if it is made at high pressure or temperature. DFT can also misrank two forms, as r²SCAN puts rutile above anatase, and hcp Co above bcc.", "r²SCAN puts the magnetic metals Cr, Fe and Co too low in energy beside many of their compounds, so one that has been made can seem unstable, most of all where that element is among its competing phases.", "A non-collinear magnetic order, of which none was calculated, may be lower.", "r²SCAN can give a metal moments that are too large, or that the real one lacks, and can choose the wrong order."], "caution": "The crystal's structure or ground state is in some doubt; see the notes after the results.", "structure": {"cell": {"a": 5.783, "c": 3.403}, "sites": [["Fe", "3f", 0.413, 0, 0], ["Fe", "3g", 0.7429, 0, 0.5], ["P", "1a", 0, 0, 0], ["P", "2d", "1/3", "2/3", 0.5]], "relaxed_in": "r²SCAN", "starting_structure": "a measured one from the Crystallography Open Database"}, "values": {"unscreened_plasma_energy_of_free_electrons_eV": 2.12, "least_unscreened_plasma_energy_over_polarisations_eV": 1.9, "polarisation_of_plasmon_and_onset": "across c", "lowest_plasmon_eV": 23.44, "interband_onset_eV": null, "reflectance_percent": {"450 nm": 54, "550 nm": 54, "633 nm": 56, "650 nm": 57}, "permittivity_at_633_nm": {"ε1": 2.1, "ε2": 25}, "interband_ε2": {"0.5 eV": 30, "0.75 eV": 31, "1 eV": 34, "1.25 eV": 39, "1.5 eV": 42, "2 eV": 25, "3 eV": 16, "5 eV": 8.9}, "colour_CIELAB": {"L*": 78, "a*": 3, "b*": 1, "C*": 3}, "sunlight_absorbed_by_an_opaque_piece_percent": 43, "daylight_through_a_10_nm_film_percent": 20, "width_of_hyperbolic_range_eV": 0.0, "absorption_of_a_small_sphere_in_water_um2_per_um3": {"400 to 700 nm": 12, "700 to 1350 nm": 3.2}, "mean_interband_ε2_from_800_to_2500_nm": 36}, "ground_state": {"method": "r²SCAN", "program": "dft", "energy_above_hull_meV_per_atom": 19, "magnetic_order": "ferromagnetic"}, "notes_on_the_results": {"notes": ["The free electrons' plasma energy is 2.12 eV (2.2 across c and 1.9 along c). The plasmon is given for light polarised across c, where the crystal conducts best. That polarisation's ε₁ first rises through zero at 0.30 eV, but with an ε₂ of 46 that is too damped to count as a plasmon. The lowest zero that is sharp, or has little loss, is the plasmon at 23.44 eV.", "Up to 8 eV, the mean ε₂ of the transitions between bands has a local peak of 42 at 1.4 eV. For light polarised across c, the ε₂ of the transitions between bands is already over 1 at 0.3 eV, the lowest energy that is looked at, so no onset is given. A clear window, in which it stays under 1 just above the plasmon, is looked for only where the plasmon lies under 5 eV.", "At 633 nm, depending on the polarisation, it reflects 58% across c and 51% along c, a contrast of 7 points.", "The absorption of a small sphere of it in water has no strong, clear peak between 0.5 and 5 eV, but rises to 48 μm² per μm³ by 5 eV. The sphere's plasmon needs ε₁ near −3.5 and a small ε₂.", "From 4.22 eV to 4.52 eV, ε₁ is negative for one polarisation and positive for another, and that is the widest of several such stretches. But to count as hyperbolic it has to be larger in size than ε₂ in both, and no such range is 0.05 eV wide. Within that stretch it comes nearest at 4.28 eV, where ε is −0.77 + 9.0i across c and 0.66 + 7.1i along c.", "The remaining notes are on the crystal's structure and ground state.", "Another structure of this formula, one built by analogy with a form of Co₂P, in space group Pnma, lies 12 meV per atom below the crystal."]}, "run_times": {"this_property": ["r²SCAN single point with independent-particle optics (9 atoms, 1,500 k-points, 63 empty bands, spin-polarised): 8.8 min on 16 vCPUs (AMD EPYC)."]}}